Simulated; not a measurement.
{"formula": "Cs5In(P2Se6)2", "space_group": "P4_2/m", "property": "refractive index and optical absorption", "method": {"name": "r²SCAN+rVV10 by independent particles, moved to HSE06's gap, without excitons, local fields, phonons or spin–orbit coupling", "program": "dft", "known_error": "In our tests on 54 crystals with direct gaps over 1.2 eV, it missed the refractive index measured below the gap by 3% on average, while Abbe numbers were about a quarter too high, and absorption near the edge was often only half the measured."}, "notes": ["The onsets share the error of HSE06's gap. In our tests on 150 semiconductors to which it gave 1 to 4 eV, HSE06 missed the measured gap by 0.3 eV on average, and was up to about 1 eV too narrow in ionic ones.", "The remaining notes are on the crystal's structure and ground state.", "The gap in r²SCAN+rVV10 is typically 20 to 30% too narrow, by our tests."], "caution": "Some of these results are doubtful; see the notes after them.", "structure": {"cell": {"a": 13.802, "c": 7.564}, "sites": [["Cs", "2a", 0, 0, 0], ["Cs", "4j", 0.326, 0.0304, 0], ["Cs", "4j", 0.3267, 0.6588, 0], ["In", "2c", 0, 0.5, 0], ["P", "4j", 0.1171, 0.2558, 0], ["P", "4j", 0.2081, 0.3941, 0], ["Se", "4j", 0.0347, 0.6902, 0], ["Se", "4j", 0.3578, 0.3573, 0], ["Se", "8k", 0.1529, 0.1795, 0.2413], ["Se", "8k", 0.1569, 0.4751, 0.2353]], "relaxed_in": "r²SCAN+rVV10", "starting_structure": "a calculated one from the Open Quantum Materials Database"}, "values": {"refractive_index_at_long_wavelengths": 2.25, "electronic_permittivity": 5.08, "refractive_index_at_589_nm": 2.41, "refractive_index_at_589_nm_by_polarisation": {"across c": 2.39, "along c": 2.44}, "birefringence_at_long_wavelengths": 0.032, "birefringence_at_589_nm": 0.05, "abbe_number": null, "onset_of_direct_absorption_at_1_per_μm_eV": 2.73, "onset_above_band_gap_eV": 0.64, "onset_of_direct_absorption_at_10_per_μm_eV": 3.52, "direct_absorption_at_589_nm_per_μm": 0.024, "efficiency_of_an_ideal_solar_cell_0.5_μm_thick_by_direct_absorption_percent": 9.2}, "ground_state": {"method": "r²SCAN+rVV10", "program": "dft", "energy_above_hull_meV_per_atom": 0, "magnetic_order": "none"}, "notes_on_the_results": {"notes": ["Every transition is moved up by 0.56 eV, which makes the least direct gap 2.10 eV, as in HSE06. That is also its band gap.", "The transition across r²SCAN+rVV10's least direct gap, at Γ, is weak: its Kane energy 2|p|²/m is 0.03 eV, as a mean over polarisations (0.00 across c and 0.08 along c). The first transition at that point whose mean Kane energy is 1 eV or more lies 1.25 eV higher.", "Direct absorption that is under 1 per μm, but can still matter in a thick piece, begins at the least direct gap of 2.10 eV.", "Some polarisation reaches 1 per μm at 2.56 eV, and at 2.76 eV all of them do, a spread of 0.20 eV. By axis, it is first reached at 2.76 eV across c and 2.56 eV along c.", "Up to 9 eV, the mean ε₂, smoothed by 0.1 eV, has peaks of 6.7 at 4.9 eV and 6.9 at 8.0 eV.", "Light of 589 nm lies above the direct gap, so the index there is the real part of a complex one, which we haven't tested and which can change fast with the wavelength. The mean index rises by 0.1481 from 656 to 486 nm, for an Abbe number of 9.5, which doesn't count, since the crystal absorbs at or near those wavelengths.", "Sunlight (AM1.5G) offers 12.5 mA/cm² above the band gap of 2.10 eV, of which a film 500 nm thick on a mirror, with no reflection at its front, absorbs 5.6. With only the radiative loss of a perfect absorber with that gap, a film's efficiency would be 9.2%."]}, "run_times": {"this_property": ["HSE06 single point with band energies (44 atoms, 4 k-points, bands at 4 k-points): 1.8 min on 32 vCPUs (Intel Xeon).", "r²SCAN+rVV10 single point with independent-particle optics (44 atoms, 12 k-points, 517 bands, k·p interpolation between the k-points): 91 s on 16 vCPUs (AMD EPYC).", "r²SCAN+rVV10 single point with independent-particle optics (44 atoms, 12 k-points, 1 k-point for the optics, 85 empty bands): 51 s on 16 vCPUs (AMD EPYC).", "Together these used 95 vCPU-minutes."]}}